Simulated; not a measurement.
{"formula": "Mg3Rh4Zn", "space_group": "R-3m", "property": "electric field gradients and quadrupole couplings", "method": {"name": "r²SCAN", "program": "dft", "known_error": "In our tests on 74 crystals, 83 quadrupole couplings of various elements lay typically 10% from the measured ones, and within 25% four times in five, though small ones can be far off."}, "notes": ["The gradients are for atoms at rest. Vzz is the tensor's principal value of largest size. A coupling is the size of eQVzz/h, for the isotope's tabulated quadrupole moment Q (Stone, IAEA, INDC(NDS)-0833, 2021). A site's number counts its element's sites in the structure's order."], "caution": "Some of these results are doubtful; see the notes after them.", "values": {"sites": {"Mg1": {"Vzz_1e21_V_per_m2": 0.09, "asymmetry": 0.0, "isotope": "25Mg", "quadrupole_coupling_size_MHz": 0.414, "highest_NQR_line_MHz": 0.124}, "Mg2": {"Vzz_1e21_V_per_m2": -0.02}, "Rh1": {"Vzz_1e21_V_per_m2": 0.83, "asymmetry": 0.0}, "Rh2": {"Vzz_1e21_V_per_m2": -1.01, "asymmetry": 0.0}, "Zn": {"Vzz_1e21_V_per_m2": -0.21, "asymmetry": 0.0, "Vzz_axis": "along c (towards a neighbouring Rh)", "isotope": "67Zn", "quadrupole_coupling_size_MHz": 0.611, "highest_NQR_line_MHz": 0.183}}}, "structure": {"cell": {"a": 4.326, "c": 21.216}, "sites": [["Mg", "3a", 0, 0, 0], ["Mg", "6c", 0, 0, 0.2502], ["Rh", "6c", 0, 0, 0.1272], ["Rh", "6c", 0, 0, 0.3771], ["Zn", "3b", 0, 0, 0.5]], "relaxed_in": "r²SCAN", "starting_structure": "a calculated one from the Alexandria database"}, "ground_state": {"method": "r²SCAN", "program": "dft", "energy_above_hull_meV_per_atom": 2, "magnetic_order": "none"}, "notes_on_the_results": {"notes": ["At Mg1, Mg2, Rh1 and Rh2, a coarser mesh of k-points may change the gradient by up to a quarter, or by 0.04 × 10²¹ V/m² where it is small.", "At Mg2 the asymmetry comes out as 0.00, and 25Mg's coupling and highest NQR line as 0.077 and 0.023 MHz. Only Vzz is given as a value, and it shows only that the gradient is near zero, since in a metal so small a one may be mostly the k-mesh's noise."]}, "run_times": {"this_property": ["r²SCAN single point with electric field gradients (8 atoms, 4,000 k-points): 27 s on 16 vCPUs (Intel Xeon).", "r²SCAN single point with electric field gradients (8 atoms, 1,728 k-points): 28 s on 4 vCPUs (AMD EPYC).", "Together these used 9.1 vCPU-minutes."]}}